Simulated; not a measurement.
{"formula": "BaCuFeF7", "space_group": "C2", "property": "magnetic ordering temperature, exchange couplings and magnons", "method": {"name": "r²SCAN+U (U = 3 eV on Cu and 2.5 eV on Fe) fit to collinear orders' energies, with a classical Monte Carlo", "program": "The DFT code and UppASD 6.0.2", "known_error": "On oxides and fluorides with a U it was mostly too low, and came within a quarter of the measured ordering temperature for 7 of 9 in our first test but only 1 of 11 in a second, where it gave 0.1 to 2 times the measured one, and it was far too high for a ferromagnetic iodide."}, "notes": ["The couplings are from the energies of collinear orders, with the relaxed crystal held. 23 runs were made, in cells of up to 40 atoms. The k-meshes have 18 to 36 points.", "The Curie–Weiss temperature is much rougher than an ordering temperature, and can have the wrong sign where couplings compete.", "With a U the couplings and magnons may still be too strong. Classical spins order too low, which can hide that in the temperature.", "The remaining notes are on the crystal's structure and ground state.", "In our tests on five chlorides and bromides, the gap in r²SCAN with a U was up to 1.5 eV too narrow. We have tested no fluoride, whose gap may be several eV too narrow.", "r²SCAN+U can choose the wrong magnetic order, or give one to a crystal that really has none.", "Where Cu is beyond divalent, the gap and the moments can be false: r²SCAN with a U gave both to LaCuO₃, whose films are paramagnetic metals (Wang et al., arXiv:2504.07369, 2025)."], "structure": {"cell": {"a": 10.688, "b": 9.943, "c": 5.63, "beta": 118.66}, "sites": [["Ba", "2a", 0, 0, 0], ["Ba", "2b", 0, 0.3686, 0.5], ["Cu", "4c", 0.1846, 0.7863, 0.6284], ["Fe", "4c", 0.1916, 0.5754, 0.1385], ["F", "2a", 0, 0.4905, 0], ["F", "2b", 0, 0.8662, 0.5], ["F", "4c", 0.1211, 0.6239, 0.7636], ["F", "4c", 0.125, 0.1416, 0.7621], ["F", "4c", 0.1306, 0.7375, 0.2358], ["F", "4c", 0.1328, 0.2261, 0.2664], ["F", "4c", 0.2456, 0.4786, 0.4742], ["F", "4c", 0.2511, 0.9068, 0.9762]], "relaxed_in": "r²SCAN+U (U = 3 eV on Cu and 2.5 eV on Fe)", "starting_structure": "a calculated one from the Alexandria database"}, "values": {"neel_temperature_K": null}, "ground_state": {"method": "r²SCAN+U", "program": "dft", "energy_above_hull_meV_per_atom": 0, "magnetic_order": "antiferromagnetic"}, "notes_on_the_results": {"notes": ["Without a U, this fit gave KCuF₃ five times its measured temperature, so with spins on Cu none of the figures below is given as a value.", "They are fitted to E = −Σ J e·e over pairs of unit vectors, so a positive J favours parallel spins. There are 16 couplings, out to 6.0 Å, which take in those of longer bonds. Of the couplings, 7 are too small to tell from none, and taken as none. The fit misses the energies by 0.07 meV per spin, where those energies span 13 meV per spin. The spins are Cu 1.0 and Fe 5.0 μB, by the orders' net moments.", "The chief couplings in meV, each with the first atom's number of such neighbours and how their spins lie: Cu–Fe −1.5 (1 at 3.17 Å, opposed), −2.3 (1 at 3.49 Å, opposed), −1.7 (1 at 3.53 Å, opposed), −0.37 (1 at 5.23 Å, parallel); Cu–Cu −3.2 (1 at 3.49 Å, opposed), −0.12 (2 at 5.54 Å, parallel); Fe–Fe −10.9 (1 at 3.62 Å, opposed), +0.06 (2 at 5.53 Å, parallel), −0.13 (2 at 5.63 Å, parallel).", "All of one atom's couplings add up to: Cu +8.07, Fe +15.8 meV. In such a sum each counts as positive where it favours this order. In the model, parallel spins lie 13 meV per spin above this order, with the structure held.", "In the model this order is stable against every small turn, so no spiral, canting or other order lies lower.", "In a classical Monte Carlo (UppASD) it orders at 18 K, against 51 K in mean field. The Curie–Weiss temperature is −50 K for these classical spins.", "Magnons, by UppASD's linear spin-wave theory without anisotropy: their band is 15 meV wide, and long waves travel at 1.7 km/s.", "With the same couplings, quantum spins that all had one S would have mean-field and Curie–Weiss temperatures (S + 1)/S times as large as these classical ones. But the model's moments differ in size, and if the real spins do too, no such factor holds."]}, "run_times": {"this_property": ["r²SCAN+U single point, 21 runs (spin-polarised): from 16 s (20 atoms, 36 k-points) to 44 s (40 atoms, 24 k-points) on 16 vCPUs (AMD EPYC), summing to 9.0 min.", "r²SCAN+U single point, 2 runs (20 atoms, 36 k-points, spin-polarised): 48 to 49 s each on 4 vCPUs (AMD EPYC).", "UppASD, classical Heisenberg Monte Carlo temperature scan with the model's ground state and spin waves (8 spins and 32 couplings per cell, supercells of some thousands of spins): 34 s on 16 vCPUs (AMD EPYC).", "Together these used 2.7 vCPU-hours."]}}